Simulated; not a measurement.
{"material": "amorphous In₅₉Zn₄₁ oxide", "family": "amorphous oxide semiconductors", "design": {"base": "In", "second": "Zn", "second_percent": 41, "third": null, "third_percent": 0, "fourth": null, "fourth_percent": 0}, "nominal_atomic_percent": {"In": 25.71, "O": 56.43, "Zn": 17.86}, "method": "One cell of this glass, which learned potentials quenched from the melt and DFT then relaxed. One cell's values scatter about the glass's. Springs kept the hot anions from pairing. So fast a quench leaves more disorder than a real glass has, and the composition may really crystallise or unmix. VASP then calculated the cells in r²SCAN+rVV10 at one k-point, without spin. A cell counts as relaxed if no force is over 0.15 eV/Å. A learned potential proposes how the ions follow a strain or a field, and directions in which it slides are pinned. That can leave one cell's modulus a fifth too high. The moduli are Voigt's averages, an upper bound. Neighbours are counted within 1.32 times the cation's usual distance to its three nearest anions, and their means are over the cations. The mean bond length averages each kind of bond's median. The formation energy is from the elements' crystals and molecules, whose runs had their own cutoff and k-meshes, with no correction. The electrons' responses are plain r²SCAN's. The spectrum is of independent electrons on a finer mesh, with the empty bands raised by HSE06's shift. Tauc's line is fitted where α is 30,000 to 200,000 per cm, and no gap is given where it ends well below the cells' lowest transitions. The index is at 633 nm, from ε∞ in a finite field, with that spectrum's dispersion.", "check_against_measurements": {"summary": "Against measurements on dense films and bulk glasses of oxides and oxynitrides, this method's mean error, and its root-mean-square error in a change, were: density 1% low and 5% (45 cases); Young's modulus 18% low and 21% (29 cases); index 1% high and 3% (34 cases); dielectric constant κ 3% low and 37% (76 cases); Tauc gap 13% low and 23% (31 cases, and 1 with no value). Over amorphous materials of all sorts, they were 1% high and 2% for 50 bond lengths, and 1% high and 13% for 53 coordination numbers. No formation energy or thermal conductivity was compared.", "properties": {"density": {"bar": "met", "least_change_taken_as_resolved": "12%"}, "Young's modulus": {"bar": "missed, with an error in a change of 21% (23% among films), against a bar of 11% and 64% for predicting no change", "least_change_taken_as_resolved": "26%"}, "refractive index": {"bar": "missed, with an error in a change of 4.1% among films, against a bar of 3.5% and 19% for predicting no change", "least_change_taken_as_resolved": "7%"}, "dielectric constant κ": {"bar": "missed, with an error in a change of 37% (45% among films), against a bar of 15% and 90% for predicting no change", "least_change_taken_as_resolved": "57%"}, "mean bond length": {"bar": "missed, with an error in a change of 2.7% among films, against a bar of 2% and 22% for predicting no change", "least_change_taken_as_resolved": "4%"}, "mean coordination number": {"bar": "missed, with an error in a change of 13% (15% among films), against a bar of 10% and 69% for predicting no change", "least_change_taken_as_resolved": "17%"}}}, "atoms_in_the_cell": {"In": 26, "O": 57, "Zn": 18}, "density_g_per_cm3": 6.382, "youngs_modulus_gpa": 94.252, "mean_coordination": 5.023, "mean_bond_length_angstrom": 2.103, "formation_energy_ev_per_atom": -1.68, "bulk_modulus_gpa": 111.826, "shear_modulus_gpa": 34.664, "failures": [], "structure_from_the_learned_potential": {"cubic_cell_side_angstrom": 10.996, "positions_angstrom": {"In": [[7.296, 1.509, 2.014], [2.892, 2.582, 5.461], [1.166, 5.972, 4.434], [6.195, 2.774, 5.47], [9.417, 0.604, 5.556], [9.288, 4.705, 5.52], [4.136, 5.204, 3.307], [10.496, 10.632, 8.827], [4.157, 8.869, 5.093], [1.585, 5.1, 7.731], [2.286, 10.642, 10.908], [5.038, 4.36, 0.399], [4.542, 0.073, 2.716], [2.008, 8.246, 2.098], [10.288, 0.846, 0.848], [6.852, 6.562, 5.15], [1.358, 10.93, 3.431], [5.028, 8.02, 10.909], [10.749, 3.252, 3.163], [0.245, 7.913, 10.202], [7.141, 5.147, 8.451], [9.504, 8.262, 4.619], [7.989, 1.885, 8.429], [7.621, 10.22, 10.662], [1.883, 5.146, 0.647], [5.011, 1.23, 10.57]], "O": [[8.541, 10.711, 1.642], [1.133, 4.336, 9.712], [0.821, 1.076, 10.218], [7.845, 7.504, 3.539], [6.454, 0.616, 9.107], [0.622, 7.003, 0.975], [3.714, 10.992, 9.248], [9.085, 2.558, 1.717], [4.54, 1.767, 6.605], [5.819, 5.215, 2.182], [8.891, 6.808, 6.006], [1.524, 3.803, 4.349], [2.984, 9.559, 3.459], [6.478, 2.793, 0.457], [6.108, 1.47, 3.703], [3.402, 8.994, 0.71], [8.74, 6.368, 8.897], [3.039, 1.28, 3.819], [1.264, 9.498, 9.361], [5.977, 5.739, 10.058], [2.235, 6.254, 6.133], [0.67, 1.586, 2.299], [2.461, 6.35, 2.845], [6.509, 3.357, 7.652], [10.226, 5.416, 3.752], [10.535, 4.461, 7.148], [8.469, 10.048, 4.523], [0.404, 0.079, 5.202], [9.875, 2.658, 5.008], [3.726, 4.837, 7.872], [5.575, 9.673, 6.569], [3.356, 3.932, 1.715], [3.454, 0.959, 1.109], [1.858, 2.81, 7.341], [8.632, 3.683, 9.429], [8.549, 5.774, 0.77], [10.237, 9.279, 7.085], [5.716, 9.702, 3.771], [0.855, 10.024, 1.517], [6.001, 0.022, 1.012], [6.081, 6.494, 7.105], [3.921, 2.924, 9.916], [9.459, 8.939, 10.102], [4.425, 4.055, 5.041], [0.519, 8.119, 4.298], [4.801, 6.888, 4.682], [4.178, 7.966, 8.894], [9.906, 1.241, 7.552], [9.05, 0.676, 10.061], [3.616, 6.11, 0.064], [0.356, 6.673, 8.582], [2.706, 9.396, 6.455], [7.323, 4.515, 4.999], [0.219, 4.275, 1.414], [6.707, 8.661, 9.596], [7.466, 1.178, 6.231], [6.815, 8.167, 1.084]], "Zn": [[9.732, 7.503, 7.68], [2.957, 9.324, 8.326], [2.515, 2.331, 2.177], [7.357, 9.331, 2.657], [8.05, 7.352, 10.44], [1.917, 2.53, 9.449], [0.893, 9.298, 6.021], [10.182, 4.874, 9.138], [4.188, 5.76, 6.237], [5.896, 8.295, 7.906], [7.192, 6.456, 2.003], [5.031, 0.199, 7.721], [4.556, 3.087, 8.081], [6.659, 10.688, 5.204], [0.054, 2.598, 6.758], [4.138, 6.076, 9.187], [10.157, 5.855, 1.777], [8.315, 3.815, 0.353]]}}, "structure_relaxed_by_dft": {"cubic_cell_side_angstrom": 10.97, "positions_angstrom": {"In": [[7.281, 1.503, 2.014], [2.883, 2.572, 5.451], [1.165, 5.961, 4.425], [6.178, 2.762, 5.457], [9.394, 0.593, 5.553], [9.265, 4.692, 5.516], [4.126, 5.179, 3.301], [10.47, 10.617, 8.812], [4.147, 8.832, 5.074], [1.58, 5.096, 7.707], [2.274, 10.618, 10.879], [5.026, 4.342, 0.386], [4.523, 0.068, 2.714], [1.994, 8.227, 2.102], [10.266, 0.841, 0.853], [6.834, 6.543, 5.131], [1.351, 10.91, 3.431], [5.006, 8.008, 10.885], [10.717, 3.251, 3.156], [0.238, 7.894, 10.174], [7.138, 5.135, 8.426], [9.482, 8.233, 4.593], [7.97, 1.878, 8.415], [7.604, 10.19, 10.635], [1.878, 5.143, 0.64], [4.998, 1.224, 10.548]], "O": [[8.53, 10.685, 1.641], [1.129, 4.337, 9.692], [0.808, 1.076, 10.196], [7.83, 7.482, 3.52], [6.435, 0.616, 9.084], [0.621, 6.989, 0.973], [3.707, 10.968, 9.232], [9.064, 2.557, 1.728], [4.53, 1.753, 6.583], [5.811, 5.174, 2.174], [8.866, 6.796, 5.994], [1.523, 3.801, 4.343], [2.97, 9.537, 3.456], [6.462, 2.772, 0.452], [6.086, 1.465, 3.696], [3.39, 8.982, 0.719], [8.736, 6.352, 8.883], [3.034, 1.278, 3.81], [1.26, 9.481, 9.333], [5.976, 5.722, 10.031], [2.24, 6.259, 6.114], [0.664, 1.582, 2.303], [2.456, 6.332, 2.835], [6.499, 3.351, 7.624], [10.197, 5.42, 3.75], [10.515, 4.457, 7.135], [8.456, 10.024, 4.499], [0.407, 0.086, 5.203], [9.846, 2.647, 4.998], [3.71, 4.817, 7.848], [5.56, 9.639, 6.544], [3.348, 3.927, 1.701], [3.443, 0.955, 1.104], [1.86, 2.8, 7.327], [8.608, 3.666, 9.407], [8.533, 5.761, 0.761], [10.195, 9.276, 7.064], [5.695, 9.663, 3.762], [0.837, 10.002, 1.506], [5.986, 0.009, 1.018], [6.067, 6.471, 7.084], [3.912, 2.925, 9.9], [9.433, 8.932, 10.075], [4.417, 4.041, 5.034], [0.523, 8.107, 4.272], [4.793, 6.863, 4.648], [4.169, 7.948, 8.874], [9.884, 1.239, 7.54], [9.021, 0.686, 10.045], [3.616, 6.115, 0.067], [0.384, 6.684, 8.541], [2.704, 9.364, 6.433], [7.304, 4.5, 4.988], [0.221, 4.266, 1.414], [6.693, 8.64, 9.566], [7.45, 1.169, 6.225], [6.786, 8.142, 1.081]], "Zn": [[9.712, 7.49, 7.659], [2.946, 9.297, 8.304], [2.503, 2.331, 2.161], [7.338, 9.311, 2.649], [8.013, 7.32, 10.423], [1.906, 2.523, 9.423], [0.889, 9.272, 6.016], [10.16, 4.862, 9.136], [4.188, 5.751, 6.225], [5.891, 8.272, 7.88], [7.168, 6.43, 1.999], [5.025, 0.195, 7.695], [4.55, 3.074, 8.063], [6.642, 10.66, 5.187], [0.059, 2.587, 6.736], [4.133, 6.058, 9.156], [10.131, 5.854, 1.78], [8.298, 3.805, 0.358]]}}, "run_times": ["melt and quench on the learned potential PET-MAD-S 1.6, 6 runs (101 atoms): 1,981 to 3,466 s each on 16 vCPUs (AMD EPYC, Intel Xeon).", "r²SCAN+rVV10 relaxation in VASP, 6 runs (101 atoms): 752 to 2,441 s each on 16 vCPUs (AMD EPYC, Intel Xeon).", "r²SCAN response to a field in VASP, 4 runs (101 atoms): 1,815 to 3,448 s each on 16 vCPUs (AMD EPYC, Intel Xeon).", "r²SCAN+rVV10 force constants in VASP, 4 runs (101 atoms): 1,577 to 2,436 s each on 16 vCPUs (AMD EPYC).", "r²SCAN+rVV10 elastic constants in VASP, 6 runs (101 atoms): 2,340 to 5,459 s each on 16 vCPUs (AMD EPYC, Intel Xeon).", "HSE06 levels in VASP, 4 runs (101 atoms): 219 to 523 s each on 16 vCPUs (AMD EPYC).", "r²SCAN optical spectrum in VASP, 4 runs (101 atoms): 1,130 to 1,701 s each on 16 vCPUs (AMD EPYC, Intel Xeon)."]}